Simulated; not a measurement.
{"formula": "HgBeS2", "space_group": "I-42d", "property": "point defect", "of": {"defect": "Hg vacancy"}, "method": {"name": "HSE06 supercell at one k-point, with the atoms held where r²SCAN left them after a search in PBEsol, and corrected for its size", "program": "VASP 6.6.1, with our DFT code for the band gap and the permittivities, and pydefect 0.10.1 for the correction"}, "notes": ["Charges from +4 to −2 were calculated, in a supercell of 48 atoms whose images lie 10.1 Å apart. There, at one mean-value k-point, away from Γ, VASP relaxed 33 defect structures with PBEsol, and then, with r²SCAN, the best at each charge that the defect held. A relaxation stops, often at its first step in the second functional, once it is predicted to gain under 4 meV more in the first or 8 meV in the second, and that gain is counted. One that runs out of steps may have up to 50 meV left. The size correction (after Kumagai and Oba) uses a static permittivity of 12.8 to 19.1 by axis.", "VASP then ran HSE06 on six of the defect's structures and on the perfect cell, with the atoms held. Those are the states that were stable in r²SCAN or might become so, and the hybrid hasn't tested any other charge. The valence-band top is the perfect cell's highest level, moved by r²SCAN's step from its k-point to the true top, and the gap of 2.5 eV is HSE06's by our DFT code. These values leave out spin–orbit coupling, which hardly changes the ground state's gap.", "At a charge of 0 or above, the vacancy's holes can bond the anions around it in many ways. So further starting structures brought those anions together, or moved one towards the empty site. The most promising new structures, if any, were also relaxed in r²SCAN, and count where it finds them clearly lower. A still lower one isn't ruled out.", "Only the nearest neighbours are listed, so longer bonds may be left out.", "The remaining notes are on the crystal's structure and ground state.", "The gap in r²SCAN is typically 20 to 30% too narrow, by our tests."], "caution": "Some of these results are doubtful; see the notes after them.", "values": {"host_band_gap_eV": 2.5, "stable_charges": null, "transition_levels": [{"charges": "+4/+2", "above_valence_band_eV": null, "below_conduction_band_eV": null}, {"charges": "+2/0", "above_valence_band_eV": 0.73, "below_conduction_band_eV": 1.77}, {"charges": "0/-2", "above_valence_band_eV": 0.85, "below_conduction_band_eV": 1.65}]}, "structure": {"cell": {"a": 5.481, "c": 10.228}, "sites": [["Hg", "4a", 0, 0, 0], ["Be", "4b", 0, 0, 0.5], ["S", "8d", 0.3182, 0.25, 0.125]], "relaxed_in": "r²SCAN", "starting_structure": "a calculated one from the Alexandria database"}, "ground_state": {"method": "r²SCAN", "program": "our DFT code", "energy_above_hull_meV_per_atom": 45, "magnetic_order": "none"}, "notes_on_the_results": {"notes": ["As the Fermi level rises through the gap, the defect's charge seems to go from +4 to +2, then 0, then −2. (+4/+2) isn't settled: at a charge of +3, no state was found that holds its electron, but with a calculated band mass of 0.26 free-electron masses that would be bound too tightly for a hydrogen-like model. Whatever that state's energy, the charges +4 and +2 cross 0.40 eV above the valence-band top and 2.10 eV below the conduction-band bottom. The charge of +2 may not be stable at all, since the state at a charge of +3 may lie lower. (+2/0) lies 0.73 eV above the valence-band top and 1.77 eV below the conduction-band bottom. It takes more than one electron at once, and there the charge +1 lies at most 0.73 eV higher (which is what a free hole adds to the charge of 0), so the size of any negative U isn't known. (0/−2) lies 0.85 eV above the valence-band top and 1.65 eV below the conduction-band bottom. It takes more than one electron at once (negative U), and there the charge −1 lies 0.32 eV higher.", "Counting from the valence-band top, the study from r²SCAN's energies, in the same gap, has (+4/+2) unsettled at 0.34 eV; (+2/0) at 0.66 eV; (0/−2) at 0.79 eV.", "At a charge of −2, its 4 nearest S (at first 2.56 Å away) move about 0.1 Å inwards. At a charge of 0, one S atom nearby moves 1.3 Å towards the site, and then has 1 S at 2.11 Å and 1 Be at 2.23 Å. At a charge of +2, one S atom nearby moves 3.0 Å, into the empty site, and then has 2 S at 2.13 Å. At a charge of +4, one S atom nearby moves 2.1 Å, into the empty site, and then has 2 S at 1.99 to 2.10 Å, while one other S atom moves 2.0 Å towards the site, and 4 atoms have between them formed 3 S–S bonds of 1.99 to 2.10 Å.", "HSE06 often makes so wide a gap too narrow, by a few tenths of an eV or, in the widest, by over 2 eV, so levels may lie further from one edge or both than is given, and one just inside the true gap may be missed."], "on_the_method": {"known_error": "This sort of defect wasn't checked systematically, but donors' levels deeper than 0.1 eV were 0.3 eV from measured ones on average, and anion vacancies' 0.5 eV."}}, "run_times": {"this_property": ["Our DFT code, r²SCAN single point (8 atoms, 75 k-points): 5 s on 4 vCPUs (Intel Xeon).", "Our DFT code, HSE06 single point with band energies (8 atoms, 75 k-points, bands at 1 k-point): 31 s on 16 vCPUs (Intel Xeon).", "Our DFT code, r²SCAN single point with band energies (8 atoms, 147 k-points, bands at 4 k-points): 4 s on 4 vCPUs (AMD EPYC 9R45).", "Our DFT code, r²SCAN DFPT Γ-point phonons, permittivity and Born charges with their ground state (8 atoms, 5×5×5 k-mesh, further k-points of its own for the field's response): 23 s on 16 vCPUs (AMD EPYC).", "Our DFT code, r²SCAN DFPT Γ-point phonons with their ground state (8 atoms, 432 k-points): 28 s on 16 vCPUs (AMD EPYC).", "pydefect, finite-size charge corrections, 44 runs: 2 to 5 s each on 4 vCPUs, summing to 1.8 min.", "Its runs, timed or not, include those on the perfect crystal, and the semilocal search for the defect's structures."]}}